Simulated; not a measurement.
{"formula": "SrLa2Al2O7", "space_group": "I4/mmm", "property": "point defect", "of": {"defect": "La on Sr's site"}, "method": {"name": "HSE06 supercell at one k-point, with the atoms held where r²SCAN left them after a search in PBEsol, and corrected for its size", "program": "VASP 6.6.1, with our DFT code for the band gap and the permittivities, and pydefect 0.10.1 for the correction"}, "notes": ["Charges from +1 to −1 were calculated, in a supercell of 108 atoms whose images lie 11.3 Å apart. There, at one mean-value k-point, away from Γ, VASP relaxed ten defect structures with PBEsol, and then, with r²SCAN, the best at each charge that the defect held. A relaxation stops, often at its first step in the second functional, once it is predicted to gain under 4 meV more in the first or 8 meV in the second, and that gain is counted. One that runs out of steps may have up to 50 meV left. The size correction (after Kumagai and Oba) uses a static permittivity of 20 to 26 by axis.", "Only the nearest neighbours are listed, so longer bonds may be left out.", "The remaining notes are on the crystal's structure and ground state.", "The gap in r²SCAN is typically 20 to 30% too narrow, by our tests."], "caution": "Some of these results are doubtful; see the notes after them.", "structure": {"cell": {"a": 3.751, "c": 20.582}, "sites": [["Sr", "2a", 0, 0, 0], ["La", "4e", 0, 0, 0.1801], ["Al", "4e", 0, 0, 0.4107], ["O", "2b", 0, 0, 0.5], ["O", "4e", 0, 0, 0.2992], ["O", "8g", 0, 0.5, 0.099]], "relaxed_in": "r²SCAN", "starting_structure": "a calculated one from the Materials Project"}, "values": {"host_band_gap_eV": 4.38, "stable_charges": [1, 0], "further_charges_may_be_stable": true, "transition_levels": [{"charges": "+1/0", "above_valence_band_eV": 4.35, "below_conduction_band_eV": 0.02, "kind": "shallow donor"}]}, "ground_state": {"method": "r²SCAN", "program": "our DFT code", "energy_above_hull_meV_per_atom": 8, "magnetic_order": "none"}, "notes_on_the_results": {"notes": ["VASP then ran HSE06 on two of the defect's structures and on the perfect cell, with the atoms held. Those are the states that were stable in r²SCAN or might become so, with any other spin that lay lowest in PBEsol but that neither of the two could hold, and the hybrid hasn't tested any other charge. The valence-band top is the perfect cell's highest level, moved by r²SCAN's step from its k-point to the true top, and the gap of 4.4 eV is HSE06's by our DFT code.", "As the Fermi level rises through the gap, the defect's charge goes from +1 to 0. (+1/0) is shallow: no deeper state of its electron was found, and a hydrogen-like model with a calculated band mass of 0.82 free-electron masses binds it by roughly 0.023 eV. No negative state was found to be stable in the gap.", "Counting from the valence-band top, the study from r²SCAN's energies, in the same gap, has (+1/0) shallow, about 0.023 eV from the conduction-band bottom by a hydrogen-like model.", "At a charge of +1, it has 12 O at 2.60 to 2.74 Å and 8 Al at 3.25 Å, where Sr had 12 O at 2.65 to 2.77 Å and 8 Al at 3.23 Å.", "In HSE06 some of the charge is in a band at a charge of 0, so that state is left out.", "Where La has a partly filled d or f shell, its levels are less sure, since its structures and spins come from semilocal functionals, and a hybrid too can misplace such a shell. Much of the conduction-band bottom lies on La, whose 4f levels r²SCAN misplaces, so the defect's levels are less sure than usual. At a charge of −1 the extra electrons spread widely from each of the search's usual starting structures that settled in PBEsol, whose conduction band lies too low. So four distorted starting structures were relaxed again at a k-point where that band lies 0.47 eV higher. None gave a settled structure with those electrons localised in the gap. A DX centre isn't ruled out.", "These further numbers aren't settled. A state at a charge of 0 isn't counted, since some of the charge is in a band. If it is counted, then by HSE06's own states, at +1 and 0, (+1/0) lies 0.04 eV inside the conduction band. The energy of so spread an electron depends on the cell. At its one k-point, the perfect crystal's lowest empty level lies 0.28 eV above the conduction-band bottom, and the electron gains up to 0.10 eV by exchange with itself.", "A shallow level's depth isn't the hybrid's own, since the model takes its mass and permittivity from the study in r²SCAN. HSE06 often makes so wide a gap too narrow, by a few tenths of an eV or, in the widest, by over 2 eV, so levels may lie further from one edge or both than is given, and one just inside the true gap may be missed."], "on_the_method": {"known_error": "This sort of defect wasn't checked systematically, but donors' levels deeper than 0.1 eV were 0.3 eV from measured ones on average, and anion vacancies' 0.5 eV."}}, "run_times": {"this_property": ["Our DFT code, r²SCAN single point (12 atoms, 72 k-points): 7 s on 4 vCPUs (Intel Xeon Platinum 8488C).", "Our DFT code, HSE06 single point with band energies (12 atoms, 49 k-points, bands at 4 k-points): 49 s on 16 vCPUs (AMD EPYC).", "Our DFT code, r²SCAN single point with band energies (12 atoms, 144 k-points, bands at 4 k-points): 8 s on 4 vCPUs (Intel Xeon).", "Our DFT code, r²SCAN DFPT Γ-point phonons, permittivity and Born charges with their ground state (12 atoms, 72 k-points, further k-points of its own for the field's response): 82 s on 4 vCPUs (Intel Xeon Platinum 8124M).", "pydefect, finite-size charge corrections, 11 runs: 2 to 5 s each on 4 vCPUs, summing to 33 s.", "Its runs, timed or not, include those on the perfect crystal, and the semilocal search for the defect's structures."]}}